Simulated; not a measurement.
{"subject": "Segregation of O as an interstitial to the Σ9 (221)[1-10] symmetric tilt boundary of RuAl (CsCl type)", "series": ["Guests as interstitials at the Σ9 (221)[1-10] symmetric tilt boundary of RuAl (CsCl type), in which the guest changes", "O as an interstitial at the grain boundaries of RuAl (CsCl type), in which the boundary changes"], "method": "Plane-wave PAW r²SCAN, at a cutoff of 540 eV, with no spin–orbit coupling, zero-point energy or entropy. The periodic cell has 144 sites and one guest for every 0.80 nm² of the boundary, 8.9 Å from its images. Its size is fixed, and its second boundary, whose atoms are held, is 12.2 Å away. The learned potential PET-MAD proposed forms at the boundary from 65 starts. r²SCAN relaxed 6 of those forms, mostly the likeliest to be lowest. The perfect crystal, in a cell of 128 sites, was searched likewise. Throughout, the perfect crystal included, the guest is an added atom. It may prefer another sort of site, which isn't compared here. A guest beside a vacancy wasn't tried, and a large one may lie lower there. Relaxations ran to 0.015 eV/Å, looser than the program's default, on 5 k-points with a Gaussian smearing of 0.25 eV. Each energy is a single point on 30 k-points, at a smearing of 0.15 eV, with a search for lower electronic states, extrapolated to no smearing. In those the program solves a few k-points and interpolates to the rest, which isn't its default, and the search's trials take a coarser mesh. The other cells' meshes are about as dense. The other methods are such single points on r²SCAN's lowest structures, scaled to their own volume of RuAl: PBEsol (510 eV, lengths × 0.9975) and RPBE (510 eV, lengths × 1.0131). Neighbours are an element's atoms up to 1.25 times as far as its nearest. A segregation energy is a form's energy less that of the guest's lowest form in the perfect crystal, so a negative one means that the boundary binds it. Whether the guest would dissolve or precipitate isn't tested.", "known_errors": "In our tests on 6 cases in conducting compounds, twice the area moved the lowest segregation energy by 0.03 eV on average (3% of the mean size, and at most 0.05 eV), and the change in the work of separation by 0.02 eV on average (2% of the mean size, and at most 0.03 eV). Harder searches on other potentials found a form over 0.05 eV lower, in the bulk or at the boundary, in 1 of 20 random cases, and on the faces in 1 of 20. The wider cells were of NiAl, RuAl and TiN, the searches were in those, ZrN and TaN, and neither had a silicide or an antisite. An added guest in a conducting compound has many forms. ", "lab_check": "Too few measurements could be compared to pass or fail our segregation energies in conducting compounds. Against the only one, a loosely measured free energy in NiAl, r²SCAN bound the guest too strongly, by 438% of the measured size.", "clean_boundary": {"method": "r²SCAN", "crystal": "CsCl type", "sigma": 9, "disorientation_deg": 38.94, "energy_J_m2": 1.582, "excess_volume_A": 0.28, "work_of_separation_J_m2": 3.98, "roomiest_hole_radius_A": 2.03, "roomiest_hole_radius_in_the_bulk_A": 1.67, "repeat_in_coincidence_cells": 1, "found_by": "A search of 1,009 trials on interatomic potentials, ranked by the learned PET-MAD, varied the grains' slide, the boundary's number of atoms and its repeat, at the crystal's composition. r²SCAN relaxed the lowest candidates, and this is the lowest of those that ended soundly, or the simplest that ties with it. Another form lies within 3% of its energy."}, "in_the_perfect_crystal": [{"form": "interstitial", "r²SCAN": {"nearest_site_of_the_clean_cell_A": 1.49, "guest_to_neighbours_A": {"Al": [1.81, 1.81], "Ru": [2.15, 2.15, 2.15, 2.15]}, "guest_Voronoi_volume_A3": 8.4, "largest_move_of_the_host_A": 0.32, "guest_Bader_charge_e": -1.45, "guest_Hirshfeld_moment_muB": 0.0}, "PBEsol": {"guest_Hirshfeld_moment_muB": 0.0}, "RPBE": {"guest_Hirshfeld_moment_muB": 0.0}}], "at_the_boundary": [{"form": "interstitial, 1.1 Å from the plane", "such_places_per_nm2": 7.49, "r²SCAN": {"nearest_site_of_the_clean_cell_A": 1.61, "guest_to_neighbours_A": {"Al": [1.85, 1.9], "Ru": [2.11, 2.18, 2.18]}, "guest_Voronoi_volume_A3": 10.5, "largest_move_of_the_host_A": 0.39, "guest_Bader_charge_e": -1.44, "guest_Hirshfeld_moment_muB": 0.0, "segregation_energy_eV": -1.29}, "PBEsol": {"guest_Hirshfeld_moment_muB": 0.0}, "RPBE": {"guest_Hirshfeld_moment_muB": 0.0}}, {"form": "interstitial, on the plane", "such_places_per_nm2": 3.75, "r²SCAN": {"nearest_site_of_the_clean_cell_A": 1.68, "guest_to_neighbours_A": {"Al": [1.82, 1.82, 1.96], "Ru": [2.13]}, "guest_Voronoi_volume_A3": 9.6, "largest_move_of_the_host_A": 0.26, "guest_Bader_charge_e": -1.66, "guest_Hirshfeld_moment_muB": 0.0, "segregation_energy_eV": -0.68}}, {"form": "interstitial, on the plane", "such_places_per_nm2": 7.49, "r²SCAN": {"nearest_site_of_the_clean_cell_A": 1.14, "guest_to_neighbours_A": {"Al": [1.73], "Ru": [1.96, 2.02, 2.04]}, "guest_Voronoi_volume_A3": 11.3, "largest_move_of_the_host_A": 0.84, "guest_Bader_charge_e": -1.24, "guest_Hirshfeld_moment_muB": 0.0, "segregation_energy_eV": -0.65}}, {"form": "interstitial, 1.1 Å from the plane", "such_places_per_nm2": 14.98, "r²SCAN": {"nearest_site_of_the_clean_cell_A": 1.28, "guest_to_neighbours_A": {"Al": [1.86], "Ru": [2.1, 2.18, 2.19, 2.22]}, "guest_Voronoi_volume_A3": 10.3, "largest_move_of_the_host_A": 0.6, "guest_Bader_charge_e": -1.26, "guest_Hirshfeld_moment_muB": 0.0, "segregation_energy_eV": -0.42}}], "lowest_form": {"segregation_energy_eV": {"r²SCAN": -1.29, "PBEsol": -1.31, "RPBE": -1.28}, "agreement": "The methods agree on the sign. In r²SCAN, PBEsol and RPBE the boundary binds the guest. They span 0.03 eV, or 2% of the largest."}, "cohesion": {"method": "The cell is parted at the weakest cut that was found for the clean boundary (others may be as weak) by 13 Å of vacuum, with a dipole correction, and relaxed. The change in the work of separation is the guest's energy on the faces less that in its lowest form at the boundary (Rice and Wang's measure), so a positive one strengthens it and a negative one embrittles it. This is ideal brittle parting, with no plasticity, and it matters only as far as the guest gathers there. r²SCAN relaxed 4 of the potential's forms on the faces.", "lab_check": "Too few measurements could be compared to pass or fail our changes to cohesion in conducting compounds. r²SCAN had the right sign for 0 of 2 guests that mechanical tests find to strengthen NiAl's boundaries, or for 2 of 2 with the guest left where the cut finds it. No other compound was checked.", "doubts": ["Some of these results are doubtful; see the notes after them."], "with_the_guest_in_its_lowest_form_on_or_just_under_either_face": {"form": "added, 0.7 Å beyond the outermost plane of a face that ends in Al and Ru", "r²SCAN": {"guest_to_neighbours_A": {"Al": [1.81, 1.85], "Ru": [2.37, 2.38]}, "largest_move_of_the_host_A": 0.12, "guest_Bader_charge_e": -1.51, "guest_Hirshfeld_moment_muB": 0.0, "change_in_work_function_eV": 0.12, "segregation_energy_eV": -2.15}, "PBEsol": {"guest_Hirshfeld_moment_muB": 0.0}, "RPBE": {"guest_Hirshfeld_moment_muB": 0.0}, "change_in_work_of_separation_eV_per_guest": {"r²SCAN": -0.86, "PBEsol": -0.97, "RPBE": -1.07}, "at_this_coverage": {"r²SCAN": {"J_m2": -0.17, "percent_of_the_clean_work": -4.3}}, "agreement": "The methods agree on the sign. In r²SCAN, PBEsol and RPBE it lowers the work of separation of the boundary. They span 0.21 eV, or 20% of the largest."}, "with_the_guest_left_where_that_cut_finds_it": {"form": "added, 0.5 Å beyond the outermost plane of a face that ends in Al and Ru", "r²SCAN": {"guest_to_neighbours_A": {"Al": [1.78], "Ru": [2.19, 2.19, 2.19]}, "largest_move_of_the_host_A": 0.15, "guest_Bader_charge_e": -1.31, "guest_Hirshfeld_moment_muB": 0.13, "change_in_work_function_eV": 0.03, "segregation_energy_eV": -1.87}, "PBEsol": {"guest_Hirshfeld_moment_muB": 0.07}, "RPBE": {"guest_Hirshfeld_moment_muB": 0.1}, "change_in_work_of_separation_eV_per_guest": {"r²SCAN": -0.58, "PBEsol": -0.7, "RPBE": -0.76}, "at_this_coverage": {"r²SCAN": {"J_m2": -0.12, "percent_of_the_clean_work": -2.9}}, "agreement": "The methods agree on the sign. In r²SCAN, PBEsol and RPBE it lowers the work of this parting, which isn't the easiest. They span 0.18 eV, or 24% of the largest."}, "notes_on_the_results": {"doubts": ["In r²SCAN, PBEsol and RPBE, on the faces, the cell without the guest is magnetic, and the guest can change its moments.", "So its faces are metastable, and the value of a guest that disturbs them is unsure by up to about 0.4 eV."]}}, "structure": {"about": "The lowest form at the boundary, relaxed in r²SCAN, in Å, from the guest outwards. The boundary is normal to z.", "cell": [[6.328, 6.328, 0.0], [-6.328, 6.328, 0.0], [0.0, 0.0, 24.43]], "atoms": "O 0.00 0.00 0.00; Al 0.00 1.74 0.65; Al 0.00 -1.24 -1.44; Ru 0.00 -0.56 2.04; Ru -2.17 0.03 0.21; Ru 2.17 0.03 0.21; Al 0.00 1.65 -2.77; Ru -2.22 0.05 -2.37; Ru 2.23 0.05 -2.37; Al 2.14 2.21 -1.07; Al -2.14 2.21 -1.07; Al -2.09 -2.04 1.60; Al 2.09 -2.04 1.60; Al -2.10 0.92 2.63; Al 2.11 0.92 2.63; Ru 2.11 -2.60 -1.07; Ru -2.11 -2.60 -1.07; Ru 0.00 -3.34 1.15; Ru 0.00 3.68 -1.07; Ru -2.11 3.03 1.13; Ru 2.11 3.03 1.13; Ru 0.00 2.31 3.11; Ru 0.00 -0.49 -4.04; Al 0.00 -4.10 -1.05; Al 0.00 -2.63 3.61; Al -4.24 -1.22 -0.94; Al 4.24 -1.22 -0.95; Al 0.00 0.18 4.55; Al -4.22 1.65 0.61; Al 4.22 1.65 0.61; Al 0.00 4.33 1.61; Ru -4.20 -0.51 1.90; Ru 4.20 -0.51 1.89; Ru 0.00 -3.31 -3.25; Ru -2.09 -1.22 4.05; Ru 2.09 -1.22 4.05; Al -2.08 -2.03 -3.73; Al 2.08 -2.02 -3.73; Ru -2.12 3.03 -3.26; Ru 2.12 3.03 -3.26; Al -2.09 0.94 -4.76; Al 2.10 0.94 -4.76; Al -4.24 1.68 -2.74; Al 4.25 1.68 -2.74; Ru -2.11 -4.05 3.12; Ru 2.12 -4.05 3.12; Al -2.12 3.74 3.60; Al 2.12 3.74 3.60; Al 0.00 4.31 -3.70; Ru -2.11 1.60 5.06; Ru 2.12 1.60 5.06; Ru 0.00 2.31 -5.24; Ru -4.20 -0.51 -4.01; Ru 4.20 -0.51 -4.01; Al 0.00 -5.42 2.64; Al -4.21 0.15 4.51; Al 4.21 0.15 4.51; Ru 0.00 -6.26 0.22; Al 0.00 -2.59 -5.71; Ru 0.00 -1.92 6.09; Al 0.00 3.04 5.62; Ru 0.00 5.11 4.05; Ru -2.10 -1.21 -6.16; Ru 2.11 -1.21 -6.16; Al 0.00 0.17 -6.63; Ru 0.00 -6.27 -2.31; Al -2.10 -3.28 5.61; Al 2.11 -3.28 5.61; Al -2.11 -0.54 6.52; Al 2.11 -0.54 6.52; Ru -2.10 -4.04 -5.23; Ru 2.10 -4.04 -5.23; Ru 0.00 -4.74 5.07; Ru 0.00 0.91 7.01; Al -2.11 3.74 -5.71; Al 2.12 3.74 -5.71; Al 0.00 -5.42 -4.73; Ru -4.21 -1.92 6.08; Ru 4.22 -1.92 6.08; Ru -2.11 1.61 -7.18; Ru 2.11 1.61 -7.18; Al -4.21 0.15 -6.62; Al 4.22 0.15 -6.62; Ru 0.00 5.11 -6.15; Al -2.11 2.28 7.48; Al 2.11 2.28 7.48; Ru -4.22 0.90 7.00; Ru 4.22 0.90 7.00; Al 0.00 3.05 -7.73; Ru 0.00 -1.91 -8.18; Al 0.00 -4.05 7.49; Ru 0.00 -4.73 -7.16; Al 0.00 -1.11 8.52; Al -2.11 -3.28 -7.72; Al 2.11 -3.28 -7.73; Al 0.00 5.78 6.53; Ru -2.11 -2.61 8.23; Ru 2.11 -2.61 8.23; Al -2.11 -0.53 -8.63; Al 2.11 -0.53 -8.63; Ru 0.00 3.71 8.23; Ru 0.00 0.91 -9.11; Ru -2.11 0.17 8.98; Ru 2.11 0.17 8.98; Ru -4.22 -1.91 -8.19; Ru 4.22 -1.91 -8.19; Al -4.22 -1.11 8.52; Al 4.22 -1.11 8.52; Al 0.00 1.54 9.49; Ru -4.22 0.91 -9.11; Ru 4.22 0.91 -9.11; Al -2.11 2.28 -9.60; Al 2.11 2.29 -9.60; Al 0.00 5.80 -8.63; Ru 0.00 -3.18 9.90; Al 0.00 -4.04 -9.59; Al -4.21 1.54 9.49; Al 4.22 1.54 9.49; Ru -2.10 3.15 9.90; Ru 2.11 3.15 9.90; Al 0.00 -1.10 -10.62; Ru -2.10 -2.61 -10.34; Ru 2.11 -2.61 -10.34; Ru 0.00 -6.15 8.98; Ru 0.00 3.72 -10.34; Ru 0.00 -0.52 11.16; Ru -2.11 0.18 -11.08; Ru 2.11 0.18 -11.08; Al -2.10 0.99 11.16; Al 2.11 0.99 11.16; Al -4.21 -1.10 -10.62; Al 4.22 -1.10 -10.62; Al -2.10 -1.91 11.16; Al 2.11 -1.91 11.16; Al 0.00 1.54 -11.60; Ru -4.21 -0.52 11.16; Ru 4.22 -0.52 11.16; Al 0.00 4.41 11.16; Al 0.00 -5.33 11.16; Ru 0.00 -3.18 -12.00; Al -4.21 1.54 -11.60; Al 4.22 1.54 -11.60; Ru -2.10 3.15 -12.00; Ru 2.11 3.15 -12.00; Ru 0.00 -6.15 -11.08"}, "run_times": ["relaxations with the learned potential PET-MAD, which propose the guest's sites, 3 runs (128 to 144 atoms): 149 to 476 s each on 16 vCPUs (AMD EPYC).", "r²SCAN relaxation, 12 runs (128 to 145 atoms): 155 to 1,124 s each on 8 vCPUs (AMD EPYC, Intel Xeon).", "r²SCAN single point, with a search for lower electronic states, in the DFT code (128 atoms): 33 s on one H100.", "r²SCAN single point, with a search for lower electronic states, in the DFT code, 4 runs (129 to 145 atoms): 36 to 130 s each on one H200.", "PBEsol stresses of the perfect crystal, for its lattice, in the DFT code (2 atoms): 5 s on 16 vCPUs (AMD EPYC).", "PBEsol single point, with a search for lower electronic states, in the DFT code, 7 runs (128 to 145 atoms): 21 to 80 s each on one H200.", "RPBE stresses of the perfect crystal, for its lattice, in the DFT code (2 atoms): 5 s on 16 vCPUs (AMD EPYC).", "RPBE single point, with a search for lower electronic states, in the DFT code, 7 runs (128 to 145 atoms): 22 to 67 s each on one H200.", "r²SCAN single point, with a search for lower electronic states, in the DFT code, 5 runs (144 to 145 atoms): 630 to 1,832 s each on 16 vCPUs (AMD EPYC, Intel Xeon).", "r²SCAN relaxation, 6 runs (144 to 145 atoms): 20 to 35 s each on one H200."]}